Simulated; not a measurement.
{"formula": "Ba4RuCuZn2", "space_group": "P-6m2", "property": "Bader charges", "method": {"name": "r²SCAN+rVV10, with Bader's analysis of the density", "program": "our DFT code", "known_error": "In our tests on over 100 crystals, our DFT code's and VASP's mean charges of an element differed by 0.01 e in the median, and by about 0.3 e at most, in perchlorates, where our DFT code's match a calculation with all the electrons."}, "notes": ["Sites are numbered by element in the order of the structure's list, and are given only where an element's atoms differ by 0.05 e or more.", "A Bader charge is not an oxidation state: in a salt it's usually smaller, and in an alloy it also counts how the atoms share the space.", "Our own script averages the atoms' charges, and gives any maximum of the density on a bond between two like atoms of a non-metal or metalloid to those atoms.", "Electrons between the atoms, as in an electride, count as an atom's unless the density has a maximum there."], "structure": {"cell": {"a": 4.419, "c": 17.015}, "sites": [["Ba", "2g", 0, 0, 0.3731], ["Ba", "2h", "1/3", "2/3", 0.1225], ["Ru", "1e", "2/3", "1/3", 0], ["Cu", "1f", "2/3", "1/3", 0.5], ["Zn", "1a", 0, 0, 0], ["Zn", "1d", "1/3", "2/3", 0.5]], "relaxed_in": "r²SCAN+rVV10", "starting_structure": "a calculated one from the Open Quantum Materials Database"}, "values": {"mean_charges_e": {"Ba": 0.76, "Ru": -1.23, "Cu": -0.82, "Zn": -0.5}, "charges_of_unlike_sites_e": {"Ba1": 0.67, "Ba2": 0.85, "Zn1": -0.35, "Zn2": -0.64}, "mean_basin_volumes_Å3": {"Ba": 46.5, "Ru": 30.5, "Cu": 24.8, "Zn": 23.1}}, "ground_state": {"method": "r²SCAN+rVV10", "program": "our DFT code", "energy_above_hull_meV_per_atom": 74, "magnetic_order": "none"}, "run_times": {"this_property": ["Our DFT code, r²SCAN+rVV10 single point with Bader charges (8 atoms, 363 k-points): 55 s on 4 vCPUs (AMD EPYC)."]}}